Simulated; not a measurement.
{"formula": "SrZnOSe", "space_group": "P6_3mc", "property": "large polarons", "method": {"name": "r²SCAN, by Fröhlich's model and Feynman's solution of it, from the band masses, the Born charges and the vibrations at Γ", "program": "dft", "known_error": "In our tests on six simple semiconductors and halides, the electrons' coupling lay within 20% of the value that follows from measurements in five (listed by Devreese, arXiv:cond-mat/0004497) and was half of it in CuCl (whose measured phonon we took from memory), and holes, edges of d or f bands and compounds of Pb, Bi or Po weren't tested."}, "notes": ["Spin–orbit coupling is left out. Where an edge is made of the levels of Se, other than s levels, it can change that carrier's mass severalfold, and the other values change with the mass.", "Masses are in electron masses, at the polar phonons' energy from each band edge, and α is the Fröhlich coupling. The model leaves out short-range forces, which can trap a carrier whatever its α.", "The remaining notes are on the crystal's structure and ground state.", "The gap in r²SCAN is typically 20 to 30% too narrow, by our tests."], "values": {"electron_frohlich_coupling": 1.05, "electron_polaron_binding_meV": 39, "electron_polaron_mass_m_e": 0.26, "hole_frohlich_coupling": 2.03, "hole_polaron_binding_meV": 77, "hole_polaron_mass_m_e": 1.5, "mean_longitudinal_polar_phonon_meV": 37}, "structure": {"cell": {"a": 4.019, "c": 11.812}, "sites": [["Sr", "2b", "1/3", "2/3", 0], ["Zn", "2a", 0, 0, 0.2188], ["O", "2a", 0, 0, 0.059], ["Se", "2b", "1/3", "2/3", 0.298]], "relaxed_in": "r²SCAN", "starting_structure": "a calculated one, made by putting other elements into a structure from the Materials Project or the Crystallography Open Database and relaxing it with the learned potential PET-OMat"}, "ground_state": {"method": "r²SCAN", "program": "dft", "energy_above_hull_meV_per_atom": 0, "magnetic_order": "none"}, "notes_on_the_results": {"notes": ["ε∞ is 4.80 and ε₀ is 10.4, and 1/ε∞ − 1/ε₀, as a mean over directions, is 0.113. The longitudinal polar modes that screen most lie between 23 and 71 meV. One mean stands for them only roughly.", "Electrons, at Γ: the conductivity mass is 0.21, and α uses ⟨√m⟩² = 0.22. Summed over the polar modes, α is 1.05, and with a mean phonon of 37 meV the length √(ħ/2mω) is 21.7 Å. The polaron is bound by 39.3 meV, and its mass is 0.26.", "Holes, at Γ: the conductivity mass is 0.93, and α uses ⟨√m⟩² = 0.81, over 2 bands. Summed over the polar modes, α is 2.03, and with a mean phonon of 37 meV the length √(ħ/2mω) is 11.4 Å. The polaron is bound by 76.8 meV, and its mass is 1.5. With the band's anisotropy, the coupling is taken to add to the polaron's mass as α = 2.31 would in a round band. The bands' mixing, which is left out, would make the polaron heavier. By direction and band, the masses run from about 0.17 to 2.6 or more, so one mass stands for them only roughly."]}, "run_times": {"this_property": ["r²SCAN DFPT Γ-point phonons, permittivity and Born charges with their ground state (8 atoms, 147 k-points, further k-points of its own for the field's response): 37 s on 16 vCPUs (AMD EPYC).", "r²SCAN single point with band energies (8 atoms, 72 k-points, bands at 42 k-points): 15 s on 4 vCPUs (AMD EPYC).", "Together these used 11 vCPU-minutes."]}}